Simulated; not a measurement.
{"formula": "VP4O12", "space_group": "P2_1", "property": "band gap and magnetic moments under pressure", "method": {"name": "r²SCAN+U (U = 1 eV on V), from cells of slightly less and more volume with the shape and atoms relaxed, at 0 K", "program": "dft", "known_error": "In our tests of r²SCAN on nine mostly stiff crystals without moments, the gap's dE/d ln V was on average 1.0 eV from the measured one and its dE/dP 7 meV per GPa, though a soft crystal's error per GPa can be many times that, and those tests say nothing of a magnet's slopes."}, "notes": ["The remaining notes are on the crystal's structure and ground state.", "r²SCAN+U can choose the wrong magnetic order, or give one to a crystal that really has none.", "A U can give moments to a compound with one d electron that really has none, as it does the metal SrVO₃, and VO₂, whose ions really pair."], "caution": "Some of these results are doubtful; see the notes after them.", "structure": {"cell": {"a": 5.126, "b": 13.47, "c": 7.275, "beta": 101.19}, "sites": [["V", "2a", 0.0034, -0.0005, 0.0054], ["P", "2a", 0.2811, 0.5947, 0.3723], ["P", "2a", 0.3802, 0.9479, 0.4038], ["P", "2a", 0.4745, 0.3623, 0.9333], ["P", "2a", 0.48, 0.138, 0.9419], ["O", "2a", 0.1315, 0.6823, 0.4038], ["O", "2a", 0.1327, 0.5118, 0.2455], ["O", "2a", 0.1442, 0.9887, 0.2601], ["O", "2a", 0.2057, 0.3776, 0.9803], ["O", "2a", 0.2133, 0.1223, 0.9916], ["O", "2a", 0.2932, 0.5802, 0.9457], ["O", "2a", 0.302, 0.9233, 0.9603], ["O", "2a", 0.3324, 0.9008, 0.5728], ["O", "2a", 0.4224, 0.542, 0.5594], ["O", "2a", 0.4411, 0.7509, 0.0285], ["O", "2a", 0.4596, 0.3773, 0.7161], ["O", "2a", 0.4666, 0.1186, 0.7266]], "relaxed_in": "r²SCAN+U (U = 1 eV on V)", "starting_structure": "a calculated one from the Alexandria database"}, "values": {"gap_slope_with_pressure_meV_per_GPa": -9.4, "gap_slope_with_log_volume_eV": 0.23, "least_direct_gap_slope_with_log_volume_eV": 0.58, "log_moment_slope_with_log_volume": 0.21, "hydrostatic_bulk_modulus_GPa": 24.0}, "ground_state": {"method": "r²SCAN+U", "program": "dft", "energy_above_hull_meV_per_atom": 20, "band_gap_eV": 1.41, "magnetic_order": "ferromagnetic", "kind_of_order_is_decided_in_this_method": false}, "notes_on_the_results": {"notes": ["With 2% less and more volume (steps of 0.02 in ln V), and the shape and atoms relaxed, in the same magnetic order, the pressure changes by +0.50 and −0.46 GPa, which is a bulk modulus of 24.0 GPa. Each 1% of volume changes a by 0.09%, b by 0.21% and c by 0.74%, and the angles too.", "The r²SCAN+U gap changes by −5 meV when squeezed and by +4 meV when stretched, so dE/d ln V is 0.23 eV and dE/dP is −9.4 meV per GPa.", "The least direct gap changes by −12 meV when squeezed and by +11 meV when stretched, so its dE/d ln V is 0.58 eV and its dE/dP is −24.0 meV per GPa.", "The integral of the spin density's size, which is 0.08 μB per atom, changes by −0.41% when squeezed and by +0.42% when stretched, so d ln m/d ln V is 0.21. The net moment doesn't change.", "A slope of under 1 eV in the volume is within the method's error, so even its sign is unsure.", "The remaining notes are on the crystal's structure and ground state.", "The magnetic order is undecided, since the lowest states are too close to rank with confidence.", "The gap depends on the order: in r²SCAN+U and on the same k-points, another state, with opposed spins and no net moment, has a gap that is 0.24 eV wider."]}, "run_times": {"this_property": ["r²SCAN+U relaxation in a fixed cell, 7 runs (34 atoms, 80 k-points, spin-polarised): from 2.3 min (4 steps) to 4.3 min (8 steps) on 16 vCPUs (AMD EPYC), summing to 26 min.", "r²SCAN+U single point with band energies, 3 runs (34 atoms, 80 k-points, spin-polarised): from 61 s (bands at 32 k-points) to 78 s (bands at 30 k-points) on 16 vCPUs (AMD EPYC), summing to 3.5 min.", "Together these used 7.9 vCPU-hours."]}}